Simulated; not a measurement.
{"formula": "Sm2Te5", "space_group": "Cmcm", "property": "electric field gradients and quadrupole couplings", "method": {"name": "r²SCAN+rVV10", "program": "our DFT code", "known_error": "In our tests on 74 crystals, 83 quadrupole couplings of various elements lay typically 10% from the measured ones, and within 25% four times in five, though small ones can be far off."}, "notes": ["The gradients are for atoms at rest. Vzz is the tensor's principal value of largest size. A site's number counts its element's sites in the structure's order.", "Spin–orbit coupling is left out, which can move the gradients at and beside Te. In our tests it moved some heavy elements' by next to nothing, and Bi's in Bi₂Se₃ by over half.", "In our tests on five metals of lanthanides with 4f in the core, each relaxed in both codes, our DFT code's and VASP's gradients at atoms other than the lanthanide and Pt differed by up to a quarter, and small ones and their asymmetries by more.", "The remaining notes are on the crystal's structure and ground state.", "Sm is calculated as trivalent, with its 4f electrons held in the core, so their moment and levels are left out. Its PAW file is pslibrary's, regenerated with an added f projector that was set by agreement with VASP.", "The ground state's values with spin–orbit coupling are our DFT code's without it, plus the changes that VASP finds in r²SCAN, since our DFT code can't add it with our PAW files that hold 4f electrons in the core."], "caution": "Some of these results are doubtful; see the notes after them.", "structure": {"cell": {"a": 4.41, "b": 44.126, "c": 4.364}, "sites": [["Sm", "4c", 0, 0.0989, 0.25], ["Sm", "4c", 0, 0.3069, 0.25], ["Te", "4c", 0, 0.1733, 0.25], ["Te", "4c", 0, 0.3793, 0.25], ["Te", "4c", 0, 0.5426, 0.25], ["Te", "4c", 0, 0.7501, 0.25], ["Te", "4c", 0, 0.9576, 0.25]], "relaxed_in": "r²SCAN+rVV10", "starting_structure": "a calculated one from the Materials Project"}, "values": {"sites": {"Sm1": {"Vzz_1e21_V_per_m2": null}, "Sm2": {"Vzz_1e21_V_per_m2": null}, "Te1": {"Vzz_1e21_V_per_m2": -9.98, "asymmetry": 0.09, "Vzz_axis": "along b (towards a neighbouring Sm)"}, "Te2": {"Vzz_1e21_V_per_m2": -5.84, "asymmetry": 0.17, "Vzz_axis": "along b (towards a neighbouring Sm)"}, "Te3": {"Vzz_1e21_V_per_m2": -57.1, "asymmetry": 0.05, "Vzz_axis": "along b"}, "Te4": {"Vzz_1e21_V_per_m2": -33.5, "asymmetry": 0.04, "Vzz_axis": "along b"}, "Te5": {"Vzz_1e21_V_per_m2": -56.2, "asymmetry": 0.08, "Vzz_axis": "along b"}}}, "ground_state": {"method": "r²SCAN+rVV10", "program": "our DFT code", "energy_above_hull_meV_per_atom": 1, "magnetic_order_without_4f_moments": "none"}, "notes_on_the_results": {"notes": ["In 10²¹ V/m², Vzz comes out as −0.66 (asymmetry 0.02) at Sm1 and −1.98 (asymmetry 0.03) at Sm2. That isn't given as a value, since the 4f electrons are frozen as a round shell, which leaves out their own gradient.", "At Te2, a coarser mesh of k-points changes the gradient by 8%.", "By Löwdin's projections, Te3's p orbital along the axis of Vzz holds 1.68 electrons, and the two across it 1.23 each on average; Te4's p orbital along the axis of Vzz holds 1.57 electrons, and the two across it 1.31 each on average; Te5's p orbital along the axis of Vzz holds 1.67 electrons, and the two across it 1.23 each on average. These counts move charge from anions to cations, so they compare only between sites with like neighbours, and to about 0.03 electron. In our tests such counts followed large changes of a gradient, but not always those of about 10%."]}, "run_times": {"this_property": ["Our DFT code, r²SCAN+rVV10 single point with electric field gradients, 2 runs (14 atoms): 30 s (400 k-points) and 34 s (240 k-points) on 16 vCPUs (AMD EPYC).", "Our DFT code, r²SCAN+rVV10 single point (14 atoms, 495 k-points): 46 s on 16 vCPUs (AMD EPYC).", "Together these used 29 vCPU-minutes."]}}